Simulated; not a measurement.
{"formula": "KCa2AcSe4", "space_group": "P2/m", "property": "refractive index and optical absorption", "method": {"name": "r²SCAN+rVV10 by independent particles, moved to HSE06's gap, without excitons, local fields, phonons or spin–orbit coupling", "program": "dft", "known_error": "In our tests on 54 crystals with direct gaps over 1.2 eV, it missed the refractive index measured below the gap by 3% on average, while Abbe numbers were about a quarter too high, and absorption near the edge was often only half the measured."}, "notes": ["The onsets share the error of HSE06's gap. In our tests on 150 semiconductors to which it gave 1 to 4 eV, HSE06 missed the measured gap by 0.3 eV on average, and was up to about 1 eV too narrow in ionic ones.", "The remaining notes are on the crystal's structure and ground state.", "The gap in r²SCAN+rVV10 is typically 20 to 30% too narrow, by our tests."], "caution": "Some of these results are doubtful; see the notes after them.", "structure": {"cell": {"a": 7.491, "b": 4.362, "c": 7.524, "beta": 108.62}, "sites": [["K", "1a", 0, 0, 0], ["Ca", "1f", 0, 0.5, 0.5], ["Ca", "1g", 0.5, 0, 0.5], ["Ac", "1e", 0.5, 0.5, 0], ["Se", "2m", 0.2512, 0, 0.7354], ["Se", "2n", 0.2669, 0.5, 0.2728]], "relaxed_in": "r²SCAN+rVV10", "starting_structure": "a calculated one from the Alexandria database"}, "values": {"refractive_index_at_long_wavelengths": 2.26, "electronic_permittivity": 5.09, "refractive_index_at_589_nm": 2.39, "refractive_index_at_589_nm_by_polarisation": {"at 35° from a": 2.36, "along b": 2.37, "at 17° from c": 2.43}, "birefringence_at_long_wavelengths": 0.059, "birefringence_at_589_nm": 0.074, "abbe_number": null, "onset_of_direct_absorption_at_1_per_μm_eV": 3.24, "onset_above_band_gap_eV": 0.99, "onset_of_direct_absorption_at_10_per_μm_eV": 3.54, "direct_absorption_at_589_nm_per_μm": 0, "efficiency_of_an_ideal_solar_cell_0.5_μm_thick_by_direct_absorption_percent": 3.1}, "ground_state": {"method": "r²SCAN+rVV10", "program": "dft", "energy_above_hull_meV_per_atom": 55, "magnetic_order": "none"}, "notes_on_the_results": {"notes": ["Every transition is moved up by 0.47 eV, which makes the least direct gap 2.24 eV, as in HSE06. That is also its band gap.", "The transition across r²SCAN+rVV10's least direct gap, at Γ, is weak: its Kane energy 2|p|²/m is 0.01 eV, as a mean over polarisations. The first transition at that point whose mean Kane energy is 1 eV or more lies 1.14 eV higher.", "Direct absorption that is under 1 per μm, but can still matter in a thick piece, begins at the least direct gap of 2.24 eV.", "Some polarisation reaches 1 per μm at 3.20 eV, and at 3.38 eV all of them do, a spread of 0.18 eV. The first polarisation lies at 53° from c and the last at 25° from a, 81° apart.", "Up to 9 eV, the mean ε₂, smoothed by 0.1 eV, has peaks of 5.1 at 4.6 eV and 8.1 at 6.5 eV.", "The mean index rises by 0.1125 from 656 to 486 nm, for an Abbe number of 12.3, which doesn't count, since the crystal absorbs at or near those wavelengths.", "Sunlight (AM1.5G) offers 9.9 mA/cm² above the band gap of 2.24 eV, of which a film 500 nm thick on a mirror, with no reflection at its front, absorbs 1.8. With only the radiative loss of a perfect absorber with that gap, a film's efficiency would be 3.1%.", "Spin–orbit coupling, which is left out, narrows the least direct gap by 0.08 eV, and may move the onsets by as much."]}, "run_times": {"this_property": ["HSE06 single point with band energies (8 atoms, 48 k-points, bands at 4 k-points): 40 s on 16 vCPUs (Intel Xeon).", "r²SCAN+rVV10 single point with independent-particle optics, 2 runs (8 atoms, 80 k-points): 51 s (1 k-point for the optics, 38 empty bands) and 12 min (64 empty bands, k·p interpolation between the k-points) on 4 vCPUs (Intel Xeon).", "Together these used 63 vCPU-minutes."]}}